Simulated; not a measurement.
{"formula": "Hg5Se4S", "space_group": "R3m", "property": "surface energy and work function", "of": {"face": "(1 0 -1 1)", "terminations": ["half a plane of Hg, with Se at 0.19 Å, Hg at 0.76 Å, Se at 0.94 Å, Hg at 1.49 Å, Se at 1.68 Å, Hg at 2.25 Å and S at 2.43 Å beneath it as cut", "half a plane of Hg, with Se at 0.55 Å, Hg at 0.74 Å and S at 1.29 Å beneath it as cut"]}, "method": {"name": "r²SCAN+rVV10 on a slab", "program": "dft", "known_error": "In our r²SCAN tests, work functions were 0.2 eV too low on average and up to 0.7 (37 faces of 16 crystals), and five elements' mean surface energies within 21% of measurement; compounds' are untested."}, "notes": ["The surface stress is rough: in our test on one face of a metal, it went from 0.8 to 1.9 N/m with the mesh and the thickness.", "The cut leaves half of one plane on each side, and a face that ends in a whole plane can have very different values.", "The cut breaks 7.2 Hg–Se (2.65 to 2.67 Å) and 2.0 Hg–S (2.59 Å) bonds per nm², for the two new faces together.", "The slab's two sides differ, so its energy and stress are their means, and any pair of numbers is in the order of the terminations.", "The slab is bare and stoichiometric. A learned potential (PET-OMat) chose its cut and starting positions, from which r²SCAN+rVV10 relaxed it, with its middle held. A reconstruction may have been missed, and no other thickness was tried.", "The values leave out spin–orbit coupling."], "caution": "Some of these results are doubtful; see the notes after them.", "values": {"mean_surface_energy_J_per_m2": 0.38, "work_function_eV": [5.34, 4.49], "mean_tensile_surface_stress_averaged_over_directions_N_per_m": 0.2, "outer_atoms_move_out_from_slab_middle_A": [{"Hg": -1.17}, {"Hg": -1.14}]}, "structure": {"cell": {"a": 4.307, "c": 52.844}, "sites": [["Hg", "3a", 0, 0, 0], ["Hg", "3a", 0, 0, 0.1977], ["Hg", "3a", 0, 0, 0.3956], ["Hg", "3a", 0, 0, 0.5987], ["Hg", "3a", 0, 0, 0.7966], ["Se", "3a", 0, 0, 0.1475], ["Se", "3a", 0, 0, 0.5485], ["Se", "3a", 0, 0, 0.7464], ["Se", "3a", 0, 0, 0.9495], ["S", "3a", 0, 0, 0.3473]], "relaxed_in": "r²SCAN+rVV10", "starting_structure": "a calculated one from the Alexandria database", "slab": {"atoms": 60, "thickness_A": 11.2, "surface_cell": {"a": 8.61, "b": 17.79, "gamma": 97.0}}}, "ground_state": {"method": "r²SCAN+rVV10", "program": "dft", "energy_above_hull_meV_per_atom": 32, "magnetic_order": "none"}, "notes_on_the_results": {"notes": ["Relaxing moves Hg atoms by up to 2.0 Å, so the values are of a face that has rearranged, and may no longer end as it was cut.", "The slab has a gap of 0.19 eV, at whose middle the Fermi level is taken.", "The atoms of so soft a crystal can stay where the learned potential left them, with forces under the limit, so the outer atoms' moves are unsure.", "Another cut of this face gives 0.36 J/m², as the mean of its two sides.", "Another cut of this face gives 0.38 J/m², as the mean of its two sides.", "The remaining notes are on the crystal's structure and ground state.", "The ground state's bands, in r²SCAN+rVV10, touch or overlap only slightly, and that functional can close a real gap."]}, "run_times": {"this_property": ["The learned potential PET-OMat, first guess at the structure, which DFT may not use (10 atoms): 7 s on 4 vCPUs (AMD EPYC).", "The learned potential PET-OMat, screening and relaxations of candidate slabs, 3 runs (at most 112 atoms): from 1.9 min (1 face) to 6.3 min (14 faces) on 16 vCPUs (AMD EPYC), summing to 11 min.", "r²SCAN+rVV10 relaxation in a fixed cell, 6 runs (cell with vacuum): from 2.8 min (30 atoms, 27 k-points, 7 steps) to 15 min (60 atoms, 15 k-points, 14 steps) on 16 vCPUs (AMD EPYC), summing to 47 min.", "r²SCAN+rVV10 single point, 11 runs: from 85 s (10 atoms, 936 k-points) to 4.5 min (60 atoms, 28 k-points, cell with vacuum) on 16 vCPUs (AMD EPYC), summing to 30 min.", "r²SCAN+rVV10 single point with band energies, 6 runs (cell with vacuum): from 2.6 min (30 atoms, 52 k-points, bands at 26 k-points) to 7.2 min (60 atoms, 28 k-points, bands at 17 k-points) on 16 vCPUs (AMD EPYC), summing to 30 min.", "Together these used 32 vCPU-hours.", "These runs were for 6 cuts of its faces together."]}}